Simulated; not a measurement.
{"formula": "Dy4GaSbS9", "space_group": "Aea2", "property": "relaxed structure and ground state", "method": {"name": "optB86b-vdW", "program": "VASP 6.6.1", "in_general": "The crystal is relaxed with density functional theory in VASP, a plane-wave PAW code, using optB86b-vdW, a nonlocal van der Waals functional, with spin. DFT starts from a learned potential's guess (PET-MAD or PET-OMat) where that lies near the starting structure, and from the starting structure too where the guess goes far. A few collinear magnetic orders are tried wherever a moment survives, and the relaxation keeps the starting symmetry unless such an order lowers it. All this is at 0 K, for perfectly ordered crystals, without zero-point energy, spin–orbit coupling or a Hubbard U. VASP gives the energies, forces and stresses, and our own optimiser moves the atoms and the cell, with the stress corrected for the finite cutoff.", "caveats": ["Holding 4f in the core can leave false steps in formation energy against La and Lu, which keep it in the valence. We haven't measured them in optB86b-vdW. A frozen 4f shell overstates the lanthanides' contraction. In our r²SCAN tests against measured cells, insulators' volumes were typically 2% too large with Pr or Nd and 1 to 2% too small with Dy to Tm, against 0.5% too large with Y, La or Lu.", "Our PAW files hold the 4f electrons of Dy in the core, as those of a trivalent ion, so its 4f moments and levels are left out unless a method treats that shell by name."]}, "notes": ["Dy is calculated as trivalent, with its 4f electrons held in the core, so their moment and levels are left out.", "Holding 4f in the core can leave false steps in formation energy against La and Lu, which keep it in the valence. We haven't measured them in optB86b-vdW. A frozen 4f shell overstates the lanthanides' contraction. In our r²SCAN tests against measured cells, insulators' volumes were typically 2% too large with Pr or Nd and 1 to 2% too small with Dy to Tm, against 0.5% too large with Y, La or Lu."], "structure": {"cell": {"a": 13.45, "b": 13.737, "c": 13.964}, "sites": [["Dy", "8b", 0.1014, 0.1723, 0], ["Dy", "8b", 0.1029, 0.1091, 0.4504], ["Dy", "8b", 0.1837, 0.166, 0.7182], ["Dy", "8b", 0.1856, 0.3907, 0.4911], ["Ga", "8b", 0.0911, 0.3949, 0.2271], ["Sb", "8b", 0.1135, 0.4178, 0.7589], ["S", "4a", 0, 0, 0.0081], ["S", "4a", 0, 0, 0.6309], ["S", "8b", 0.0116, 0.1967, 0.8214], ["S", "8b", 0.0673, 0.2531, 0.5758], ["S", "8b", 0.082, 0.0959, 0.252], ["S", "8b", 0.1001, 0.4081, 0.936], ["S", "8b", 0.1915, 0.3006, 0.1311], ["S", "8b", 0.1968, 0.4899, 0.3173], ["S", "8b", 0.2433, 0.2336, 0.3853], ["S", "8b", 0.2479, 0.0571, 0.0711]], "relaxed_in": "optB86b-vdW", "starting_structure": "a measured one from the Crystallography Open Database", "before_relaxation": {"space_group": "Aea2", "cell": {"a": 13.476, "b": 13.81, "c": 14.011}, "sites": [["Dy", "8b", 0.1007, 0.1714, 0], ["Dy", "8b", 0.1037, 0.1111, 0.448], ["Dy", "8b", 0.183, 0.1655, 0.717], ["Dy", "8b", 0.1869, 0.3905, 0.4901], ["Ga", "8b", 0.0917, 0.3945, 0.2268], ["Sb", "8b", 0.113, 0.4199, 0.7597], ["S", "4a", 0, 0, 0.0085], ["S", "4a", 0, 0, 0.6344], ["S", "8b", 0.0104, 0.1956, 0.8212], ["S", "8b", 0.0681, 0.2534, 0.5738], ["S", "8b", 0.0818, 0.0944, 0.2499], ["S", "8b", 0.0991, 0.4103, 0.9335], ["S", "8b", 0.1902, 0.301, 0.1311], ["S", "8b", 0.1966, 0.4888, 0.3156], ["S", "8b", 0.2453, 0.2338, 0.3845], ["S", "8b", 0.2485, 0.0574, 0.0693]]}}, "values": {"volume_Å3_per_atom": 21.5, "density_g_per_cm3": 5.82, "formation_energy_eV_per_atom": -1.667, "band_gap_eV": 2.15, "least_direct_gap_eV": 2.22, "magnetic_order_without_4f_moments": "none"}, "measured": ["Measured at an unlisted temperature: a = 13.476 Å, b = 13.810 Å and c = 14.011 Å (Chen et al., Journal of the American Chemical Society, 2011; COD 4105843). The relaxed volume is 1.1% smaller. In the measured cell, the relaxed fractional coordinates put every atom within 0.07 Å of its measured place."], "notes_on_the_results": {"notes": ["Relaxed Dy₄GaSbS₉: space group Aea2, 60 atoms in the primitive cell, 21.50 Å³ per atom, 5.82 g/cm³", "Neighbours: Dy1 has 7 S (6 at 2.71 to 2.82 and 1 at 3.36 Å) [1 more S at 3.68 Å]. Dy2 has 7 S (6 at 2.69 to 2.79 and 1 at 3.24 Å) [2 more S at 3.57 to 3.66 Å]. Dy3 has 8 S (6 at 2.70 to 2.80 and 2 at 3.33 to 3.58 Å). Dy4 has 7 S at 2.68 to 2.99 Å [1 more S at 3.75 Å]. Ga has 4 S (1 at 2.29, 2 at 2.30 and 1 at 2.32 Å) [GaS₄ tetrahedron, angles 106 to 112°]. Sb has 4 S at 2.48 to 2.86 Å [SbS₄, all to one side, with angles of 78 to 158°]. S1 has 4 Dy (2 at 2.73 and 2 at 2.92 Å). S2 has 2 Ga at 2.32 Å (109° apart) and 4 Dy (2 at 3.24 and 2 at 3.58 Å). S3 has 1 Ga at 2.29 Å and 2 Dy at 2.76 and 2.79 Å. S4 and S9 have 4 Dy at 2.69 to 2.80 Å. S5 has 2 Sb at 2.49 and 2.64 Å and 2 Dy at 2.79 and 3.33 Å. S6 has 1 Sb at 2.48 Å and 4 Dy (3 at 2.75 to 2.99 and 1 at 3.36 Å). S7 has 1 Ga at 2.30 Å and 3 Dy (1 at 2.78, 1 at 2.82 and 1 at 2.84 Å). S8 has 1 Ga at 2.30 Å, 2 Dy at 2.79 Å and 1 Sb at 2.86 Å. S10 has 4 Dy (1 at 2.68, 1 at 2.70 and 2 at 2.72 Å). The shortest Dy–Sb distance is 3.63 Å, Ga–Ga 3.79 Å, Dy–Ga 3.79 Å, Sb–Sb 3.80 Å and Dy–Dy 3.96 Å.", "Formation energy: −1.667 eV per atom, from hcp Dy (space group P6_3/mmc), α-Ga (space group Cmce), rhombohedral Sb (space group R-3m) and orthorhombic S₈ (space group Fddd).", "Magnetism: no moments survive from a start with parallel spins. Dy's 4f moment is left out, since its 4f electrons are held in the core.", "Band gap (optB86b-vdW): 2.15 eV, indirect, from a point near k = (0.33, 0, 0) to the zone-boundary point k = (0, 0, 1). The least direct gap is 2.22 eV, at a point near k = (0.33, 0, 0). Here k is in the reciprocal axes of the conventional cell."]}, "run_times": {"this_calculation": ["The learned potential PET-OMat, first guess at the structure, which DFT may not use (60 atoms): 9 s on 4 vCPUs (Intel Xeon).", "VASP, optB86b-vdW single point, 2 runs (60 atoms): 8.5 min (4 k-points, spin-polarised, light settings) and 11 min (3×3×3 k-mesh) on 32 vCPUs.", "The learned potential PET-OMat, finite-difference Hessian to precondition DFT's relaxation (60 atoms): 15 s on 4 vCPUs (Intel Xeon).", "VASP, optB86b-vdW relaxation (60 atoms, 4 k-points, 5 steps): 16 min on 32 vCPUs (AMD EPYC).", "VASP, optB86b-vdW single point with band energies (60 atoms, 8 k-points, bands at 73 k-points): 77 min on 32 vCPUs (Intel Xeon).", "Together these used 60 vCPU-hours."]}}